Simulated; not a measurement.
{"formula": "C8H5ClO3", "space_group": "P2_1/c", "property": "effective masses", "method": {"name": "r²SCAN+rVV10 without spin–orbit coupling or phonons, as the bare bands' conductivity masses, averaged over each edge's carriers at 300 K", "program": "The DFT code and BoltzTraP2 26.3.1"}, "notes": ["A carrier's mass is the harmonic mean over directions.", "The distance to the next band is the least at one k-point, among the states within 0.1 eV of the edge.", "Values are capped at 50 mₑ. A heavier mass is only rough, and the interpolation's noise can make it far too light.", "Coordinates of k are in the reciprocal axes of the conventional cell.", "The remaining notes are on the crystal's structure and ground state.", "In a crystal of molecules, the gap in r²SCAN+rVV10 was typically 35 to 45% narrower than by G₀W₀ in our tests."], "values": {"electron_mass_mₑ": 12, "electron_masses_by_direction_mₑ": {"along b": 4.7, "at 4° from c": 40, "at 4° from the normal to the bc plane": "over 50"}, "electron_density_of_states_mass_mₑ": 12, "effective_density_of_conduction_states_at_300_K_per_cm3": 9.8e+20, "conduction_bottom_at": "zone-boundary point k = (0.5, 0, 0)", "distance_to_the_next_conduction_band_eV": 0.0, "hole_mass_mₑ": 9.5, "hole_masses_by_direction_mₑ": {"at 11° from c": 6.0, "along b": 11, "at 11° from the normal to the bc plane": 18}, "hole_density_of_states_mass_mₑ": 10, "effective_density_of_valence_states_at_300_K_per_cm3": 8e+20, "valence_top_at": "zone-boundary point k = (0.5, 0, 0)", "distance_to_the_next_valence_band_eV": 0.0}, "structure": {"cell": {"a": 7.425, "b": 3.757, "c": 25.222, "beta": 99.57}, "sites": [["C", "4e", 0.0264, 0.1033, 0.3754], ["C", "4e", 0.0409, 0.6987, 0.0781], ["C", "4e", 0.0842, 0.0954, 0.6646], ["C", "4e", 0.2085, 0.2193, 0.3675], ["C", "4e", 0.2153, 0.5994, 0.071], ["C", "4e", 0.2638, 0.188, 0.6577], ["C", "4e", 0.3272, 0.0925, 0.6104], ["C", "4e", 0.3796, 0.113, 0.1993], ["H", "4e", 0.0464, 0.1459, 0.952], ["H", "4e", 0.117, 0.1759, 0.232], ["H", "4e", 0.258, 0.1039, 0.3323], ["H", "4e", 0.4624, 0.1761, 0.6047], ["H", "4e", 0.5154, 0.0351, 0.1912], ["O", "4e", 0.0179, 0.1936, 0.7082], ["O", "4e", 0.3009, 0.0669, 0.8966], ["O", "4e", 0.3307, 0.0281, 0.242], ["Cl", "4e", 0.2948, 0.7274, 0.0132]], "relaxed_in": "r²SCAN+rVV10", "starting_structure": "a measured one from the Crystallography Open Database"}, "ground_state": {"method": "r²SCAN+rVV10", "program": "dft", "energy_above_hull_meV_per_atom": 283, "magnetic_order": "none"}, "notes_on_the_results": {"notes": ["Electrons, whose edge lies at the zone-boundary point k = (0.5, 0, 0): 4.74 mₑ along b, 40.5 at 4° from c and 120 at 4° from the normal to the bc plane, with a harmonic mean of 12.3. Their density-of-states mass, with all bands and valleys, is 11.5 mₑ. At the edge's own wavevector, the next band lies 0.01 eV higher. Among the states within 0.1 eV of the edge, that vertical distance falls to zero.", "The remaining notes are on the crystal's structure and ground state.", "Its volume ends 8% smaller than in the measured structure from which it began. The calculation leaves out thermal and zero-point expansion."], "on_the_method": {"known_error": "We have no test on crystals of molecules or on bands as narrow as its electrons' and holes', whose masses depend strongly on the functional, and whose real carriers often hop as small polarons."}}, "run_times": {"this_property": ["r²SCAN+rVV10 single point with band energies, 6 runs (68 atoms, 18 k-points): from 13 s (bands at 2 k-points) to 2.4 min (bands at 320 k-points) on 16 vCPUs (Intel Xeon), summing to 7.6 min.", "BoltzTraP2, band interpolation and Boltzmann transport (68 atoms, 12 bands, 391 irreducible k-points): 4 s on 4 vCPUs (Intel Xeon).", "Together these used 2.0 vCPU-hours."]}}